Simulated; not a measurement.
{"formula": "Y2RuPdC", "space_group": "P4/mmm", "property": "orbital make-up of the electronic states", "method": {"name": "r²SCAN, with Löwdin's projections of the states", "program": "our DFT code", "known_error": "In our tests on 61 crystals, our DFT code and VASP agreed within 0.05 eV on a centre and 1 point on a share nine times in ten, but another choice of orbitals often changes a share by 10 to 60% of itself, and typically moves a centre by 0.1 eV, or by 0.3 for an early metal's d and 0.7 for a metal's p."}, "notes": ["Our DFT code projects the states on free atoms' orbitals, made orthogonal by Löwdin's method, and our own script averages over energy, so counts and shares are approximate.", "A shell's centre is the mean energy of the middle 80% of its filled states, over all its element's atoms, and its marks are the means around their 10% and 90% points. Its count includes its share of the bonds, so a formally empty shell has one too.", "Energies are from the Fermi level, and states are counted down to −12 eV, or −17 for Y 4d and C 2p. A shell may have gaps between its marks, so its centre is a mean and needn't be a level. Weight in a distant band can pull a mark far out, and the centre too.", "Densities of states are of both spins, and are converged to about 5%, except beside narrow peaks and in dips. Those at the Fermi level are averaged over about 0.1 eV, so beside a steep edge they take in its tail.", "The rest of the states lies in shells that aren't named, such as most elements' outer s, or in no orbital, as between the atoms. Most metals' empty p shells aren't projected on, so their neighbours' counts and shares take in part of that weight.", "The d shell of Y is wide enough to take in part of the neighbours' states, so its weight in the filled states and at the Fermi level can be too high."], "structure": {"cell": {"a": 4.944, "c": 3.829}, "sites": [["Y", "2e", 0, 0.5, 0.5], ["Ru", "1a", 0, 0, 0], ["Pd", "1c", 0.5, 0.5, 0], ["C", "1b", 0, 0, 0.5]], "relaxed_in": "r²SCAN", "starting_structure": "a calculated one from the Alexandria database"}, "values": {"filled_shells": {"Y 4d": {"electrons_per_atom": 1.9, "centre_eV": -2.33, "lower_mark_eV": -6.0, "upper_mark_eV": -0.4}, "Ru 4d": {"electrons_per_atom": 7.1, "centre_eV": -2.43, "lower_mark_eV": -5.2, "upper_mark_eV": -0.9}, "Pd 4d": {"electrons_per_atom": 9.3, "centre_eV": -2.79, "lower_mark_eV": -3.3, "upper_mark_eV": -1.8}, "C 2p": {"electrons_per_atom": 3.2, "centre_eV": -3.49, "lower_mark_eV": -5.5, "upper_mark_eV": -0.9}}, "states_at_the_fermi_level_per_eV_per_atom": 0.51, "mean_states_per_eV_per_atom_in_ranges_from_the_fermi_level": {"−1.5 to 0 eV": 0.69, "−0.3 to 0 eV": 0.53, "0 to 0.3 eV": 0.5, "0 to 1.5 eV": 0.45}, "shares_at_the_fermi_level_percent": {"Y 4d": 35, "Ru 4d": 27, "Pd 4d": 12, "C 2p": 9, "the rest": 17}, "states_at_the_fermi_level_per_eV_per_atom_of_its_element": {"Y 4d": 0.45, "Ru 4d": 0.7, "Pd 4d": 0.31, "C 2p": 0.22}}, "ground_state": {"method": "r²SCAN", "program": "our DFT code", "energy_above_hull_meV_per_atom": 42, "magnetic_order": "none"}, "notes_on_the_results": {"notes": ["Within 1.5 eV of the Fermi level the density of states, per eV and atom and averaged over about 0.1 eV, is highest (1.60) at the lower end of that range. Within 1.5 eV of the Fermi level it is lowest (0.32) at +1.05 eV."]}, "run_times": {"this_property": ["Our DFT code, r²SCAN single point with density of states (5 atoms, 441 k-points, 2,873-point k-mesh for the density of states): 21 s on 4 vCPUs (AMD EPYC)."]}}